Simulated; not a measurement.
{"formula": "ZnCN3H6I3", "space_group": "P1", "property": "electric field gradients and quadrupole couplings", "method": {"name": "r²SCAN+rVV10", "program": "dft", "known_error": "In our tests on 74 crystals, 83 quadrupole couplings of various elements lay typically 10% from the measured ones, and within 25% four times in five, though small ones can be far off."}, "notes": ["The gradients are for atoms at rest. Vzz is the tensor's principal value of largest size. A coupling is the size of eQVzz/h, for the isotope's tabulated quadrupole moment Q (Stone, IAEA, INDC(NDS)-0833, 2021). A site's number counts its element's sites in the structure's order.", "Spin–orbit coupling is left out, which can move the gradients at and beside I. In our tests it moved some heavy elements' by next to nothing, and Bi's in Bi₂Se₃ by over half.", "Our tests had no ²H, and no ¹⁴N in a molecule. Where water or a CH₃, NH₃ or NH₄ group turns, a measured coupling is an average, and can be far smaller.", "The remaining notes are on the crystal's structure and ground state.", "The gap in r²SCAN+rVV10 is typically 20 to 30% too narrow, by our tests.", "With spin–orbit coupling a gap in r²SCAN+rVV10 is usually too narrow, so it needn't be nearer the real one than the gap without."], "caution": "Some of these results are doubtful; see the notes after them.", "structure": {"cell": {"a": 4.183, "b": 7.843, "c": 7.665, "alpha": 81.76, "beta": 93.23, "gamma": 89.77}, "sites": [["Zn", "1a", 0, 0, 0], ["C", "1a", 0.4574, 0.5697, 0.5632], ["N", "1a", 0.3345, 0.5212, 0.7185], ["N", "1a", 0.5244, 0.7341, 0.5116], ["N", "1a", 0.5162, 0.4526, 0.4596], ["H", "1a", 0.4444, 0.8281, 0.5763], ["H", "1a", 0.3097, 0.6036, 0.8069], ["H", "1a", 0.2702, 0.3973, 0.7525], ["H", "1a", 0.6155, 0.7695, 0.3927], ["H", "1a", 0.589, 0.4894, 0.3367], ["H", "1a", 0.4929, 0.3259, 0.5034], ["I", "1a", 0.0223, 0.0804, 0.6635], ["I", "1a", -0.0317, 0.6732, 0.0913], ["I", "1a", 0.5146, 0.1459, 0.1402]], "relaxed_in": "r²SCAN+rVV10", "starting_structure": "a calculated one from the Alexandria database"}, "values": {"sites": {"Zn": {"Vzz_1e21_V_per_m2": -2.94, "asymmetry": 0.94, "isotope": "67Zn", "quadrupole_coupling_size_MHz": 8.66, "highest_NQR_line_MHz": 2.31}, "C": {"Vzz_1e21_V_per_m2": 2.61, "asymmetry": 0.01}, "N1": {"Vzz_1e21_V_per_m2": -8.84, "asymmetry": 0.27, "isotope": "14N", "quadrupole_coupling_size_MHz": 4.37, "highest_NQR_line_MHz": 3.58}, "N2": {"Vzz_1e21_V_per_m2": -8.83, "asymmetry": 0.27, "isotope": "14N", "quadrupole_coupling_size_MHz": 4.36, "highest_NQR_line_MHz": 3.57}, "N3": {"Vzz_1e21_V_per_m2": -8.81, "asymmetry": 0.27, "isotope": "14N", "quadrupole_coupling_size_MHz": 4.35, "highest_NQR_line_MHz": 3.56}, "H1": {"Vzz_1e21_V_per_m2": 3.52, "asymmetry": 0.2, "isotope": "2H", "quadrupole_coupling_size_MHz": 0.243, "highest_NQR_line_MHz": 0.194}, "H2": {"Vzz_1e21_V_per_m2": 3.57, "asymmetry": 0.19, "isotope": "2H", "quadrupole_coupling_size_MHz": 0.247, "highest_NQR_line_MHz": 0.197}, "H3": {"Vzz_1e21_V_per_m2": 3.56, "asymmetry": 0.2, "isotope": "2H", "quadrupole_coupling_size_MHz": 0.246, "highest_NQR_line_MHz": 0.197}, "H4": {"Vzz_1e21_V_per_m2": 3.61, "asymmetry": 0.19, "isotope": "2H", "quadrupole_coupling_size_MHz": 0.249, "highest_NQR_line_MHz": 0.199}, "H5": {"Vzz_1e21_V_per_m2": 3.57, "asymmetry": 0.2, "isotope": "2H", "quadrupole_coupling_size_MHz": 0.247, "highest_NQR_line_MHz": 0.197}, "H6": {"Vzz_1e21_V_per_m2": 3.59, "asymmetry": 0.2, "isotope": "2H", "quadrupole_coupling_size_MHz": 0.248, "highest_NQR_line_MHz": 0.198}, "I1": {"Vzz_1e21_V_per_m2": 36.9, "asymmetry": 0.2, "Vzz_axis": "towards a neighbouring Zn", "isotope": "127I", "quadrupole_coupling_size_MHz": 613, "highest_NQR_line_MHz": 183}, "I2": {"Vzz_1e21_V_per_m2": 38.6, "asymmetry": 0.29, "Vzz_axis": "towards a neighbouring Zn", "isotope": "127I", "quadrupole_coupling_size_MHz": 641, "highest_NQR_line_MHz": 189}, "I3": {"Vzz_1e21_V_per_m2": -32.5, "asymmetry": 0.67, "Vzz_axis": "at 89° to its shortest bond (to Zn)", "isotope": "127I", "quadrupole_coupling_size_MHz": 541, "highest_NQR_line_MHz": 151}}}, "ground_state": {"method": "r²SCAN+rVV10", "program": "dft", "energy_above_hull_meV_per_atom": 18, "magnetic_order": "none"}, "notes_on_the_results": {"notes": ["By Löwdin's projections, I1's p orbital along the axis of Vzz holds 1.74 electrons, and the two across it 1.93 each on average; I2's p orbital along the axis of Vzz holds 1.73 electrons, and the two across it 1.94 each on average; I3's p orbital along the axis of Vzz holds 1.97 electrons, and the two across it 1.80 each on average. These counts move charge from anions to cations, so they compare only between sites with like neighbours, and to about 0.03 electron. In our tests such counts followed large changes of a gradient, but not always those of about 10%.", "Where the asymmetry is near 1, Vzz's sign and axis say little.", "The remaining notes are on the crystal's structure and ground state.", "The crystal's relaxation moved far from the starting structure."]}, "run_times": {"this_property": ["r²SCAN+rVV10 single point with electric field gradients (14 atoms, 150 k-points): 13 s on 16 vCPUs (Intel Xeon).", "r²SCAN+rVV10 single point (14 atoms, 150 k-points): 23 s on 16 vCPUs (AMD EPYC).", "Together these used 9.6 vCPU-minutes."]}}